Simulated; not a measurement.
{"formula": "TiSe", "space_group": "Pnma", "property": "phonon-limited electrical resistivity", "method": {"name": "An attempt at harmonic phonons and their coupling to each spin's electrons by linear response in PBEsol, without spin–orbit coupling", "program": "dft", "known_error": "It leaves out magnons and disorder of the spins, and in our tests it gave 0.24 to 0.79 times the measured resistivities of seven magnets that are ordered at 300 K, and Fe's current a polarisation of 21%, against 77% measured in a film (arXiv:2412.20531)."}, "notes": ["It's in PBEsol since the DFT code's linear response in r²SCAN doesn't take magnets.", "The remaining notes are on the crystal's structure and ground state.", "A real form can lie above another if it is made at high pressure or temperature. DFT can also misrank two forms, as r²SCAN puts rutile above anatase, and hcp Co above bcc."], "caution": "The crystal's structure or ground state is in some doubt; see the notes after the results.", "structure": {"cell": {"a": 6.464, "b": 3.492, "c": 6.232}, "sites": [["Ti", "4c", 0.0057, 0.25, 0.192], ["Se", "4c", 0.217, 0.25, 0.5832]], "relaxed_in": "r²SCAN", "starting_structure": "a measured one from the Crystallography Open Database"}, "values": {"resistivity_300K_microohm_cm": null}, "ground_state": {"method": "r²SCAN", "program": "dft", "energy_above_hull_meV_per_atom": 13, "magnetic_order": "antiferromagnetic"}, "notes_on_the_results": {"notes": ["No value is given. PBEsol loses its moments, so the response would be of another state than the ground state's. Either state may be the real one.", "The remaining notes are on the crystal's structure and ground state.", "The crystal lies 13 meV per atom above another structure of this formula, one built by analogy with a form of TiS, in space group P-6m2.", "DFT often gives a metal weak moments that the real one lacks, so this one's may not be real."]}, "run_times": {"this_property": ["PBEsol single point, 2 runs (8 atoms): 12 s (648 k-points) and 13 s (72 k-points, spin-polarised) on 4 vCPUs (AMD EPYC).", "PBEsol single point (8 atoms, 648 k-points, spin-polarised): 19 s on 16 vCPUs (AMD EPYC).", "PBEsol relaxation (8 atoms, 270 k-points, 7 steps): 22 s on 4 vCPUs (AMD EPYC).", "Together these used 8.2 vCPU-minutes."]}}